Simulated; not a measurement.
{"film": "amorphous In–Zn oxide (In:Zn = 5:1)", "defect": "an oxygen vacancy", "series": "Oxygen vacancies in amorphous In–Zn oxide (In:Zn = 5:1), from site to site", "method": "Plane-wave PAW DFT in our DFT code, at the one k-point (¼, ¼, ¼) and at the film's own fixed lattice. r²SCAN found the structures, with the middle of a smooth cutoff at 330 eV in the searches and then at 540 eV. HSE06, DD-PBE0 and HISS are single points at those structures, at 510 eV. DD-PBE0 has 1/ε∞ = 0.244 of exact exchange, by the film's calculated ε∞, and HISS is a double range-separated hybrid. An even number of electrons was relaxed without spin, and then tested for a lower magnetic state in r²SCAN, but in the hybrids only at saddles with a narrow gap. \"HSE06, relaxed\" is no single point, but has each structure converged again in HSE06. At each charge DFT relaxed starting structures about the site, and for a full shell that stayed there a learned potential proposed more. The lowest form at the site was taken, which needn't be the lowest in the cell. Where hops were searched, it then settled, step by step, into any lower minimum that it reaches with its electrons kept, either over less than 0.2 eV or, if that minimum is no hop away, by a way no higher than its lowest hop. Values are for the settled form unless they say otherwise. A vacancy lies at that O site of the perfect film which is left over when all O are matched to those by the least movement, so it can move while trapped electrons stay on some of the same metals. An ionised one often settles at another site, and its main level then includes that move. Annealing, which wasn't done, would let an ionised one find lower sites and the glass close up further about it, and so raise its levels. A formation energy has the Fermi level at the conduction edge, counts O from ½O₂ and H from ½H₂ at rest, and has Kumagai and Oba's correction for a charge's images. A level (q/q′) is the Fermi level at which those charges tie. Levels are counted from the same method's conduction edge in the perfect cell, with its atoms at rest, so a negative one is in the gap and a positive one in the band. That edge is at Γ, from a 2×2×2 mesh. Electrons that spread over more than a quarter of the atoms are the band's, and give no value. Atoms' shares and charges, lengths and harmonic wavenumbers are r²SCAN's. A free energy adds the ideal gas and three modes for each atom that comes or goes, and no other change in the film's vibrations or edges. To see whether the glass itself had relaxed, each full shell's form was undone, with any missing O put back in the best of up to 25 holes. A form one hop away wasn't, and may include such a gain. It's the end of one of the lowest few hops, and others may end lower. In, Ga and Zn count as bonded to O within 2.65, 2.35 and 2.5 Å, and to H within 2.45, 2.2 and 2.25. A bond to O is broken or made if it passes that by 0.15 Å on both sides. Coordinates are in Å from the O, the vacant site, the H or the middle of two H.", "film's_making": "The film is modelled by 7 cubic, periodic and stoichiometric cells of 174 atoms, with no surface and no hydrogen of their own. A learned potential cooled each from a melt, at 30 K/ps from 1,900 to 700 K, at no pressure. Most compositions were cooled more slowly, but those like this one then tend to crystallise. 1 more of this film's cells was dropped for beginning to crystallise. r²SCAN relaxed the cells to zero pressure, though a cube keeps a shear stress of about 1 GPa, and aged them: it put a vacancy (neutral, and +2) or a proton at each O, or a hydride beside each metal atom, relaxed, undid that and relaxed again, and kept any form that was over 0.04 eV lower with no O–O or metal–metal bond. A wider search can still find lower ones. A sputtered or ALD film isn't made so, and its structure may differ.", "known_errors": "At 34 sites r²SCAN's search was repeated with twice the effort and another seed. Of their 60 forms, 49 kept their energy within 0.05 eV. Seven came out lower, by up to 0.4 eV (about 30% of r²SCAN's gap), and four higher, by up to 0.75. Forms in five compositions were relaxed again in cells eight times as large, in r²SCAN at the lower cutoff and with no new search. Some bare vacancies then gave their electrons to the band, and fell by 0.4 to 1.5 eV (30% of r²SCAN's gap or more), so the small cell can hold forms that a film wouldn't. They were all three neutral ones whose filled level lay within 0.3 eV of the conduction edge, three of 13 from there to 0.7, and seven of nine at +1 within 0.6, but none of 13 deeper forms. With electrons kept at the defect, 39 levels moved by 0.05 eV (root mean square; 4% of that gap), and 81 formation energies by 0.06, but 20 others, in which more than five atoms move over 0.5 Å, by 0.18 (15%). At the same structures, 16 r²SCAN levels differed in VASP by 0.04 eV, and 40 formation energies by 0.07 (root mean squares; 3 and 5% of the gap). From each method's conduction edge, 29 levels lay on average 0.57 eV higher in r²SCAN than in the RPA with G₀W₀'s edge, and 0.40 higher in HSE06 (19 and 14% of G₀W₀'s gap). DD-PBE0's and HISS's differed from the RPA's by 2 and 5% of it (root mean squares), though their gaps are 17% wider. Where the ionised vacancy barely stays at its site, how far it settles depends on the search. ", "lab_check": "We found no measured thermodynamic level or formation energy of this defect in an amorphous film, so those and their trends with composition are unchecked. In crystalline ZnO, each method makes the vacancy deep, with no stable +1 charge, as is observed. Its filled level's depth there was 32% (1.0 eV) less than its absorption peak's energy in HSE06, which misses our bar of 0.8 eV, and 9 to 11% less in DD-PBE0 and HISS. With no bar set, 53 neutral vacancies' filled levels in amorphous InGaZnO₄ were compared with the mean optical depths of states in two sorts of transistor, which were put down to vacancies only by comparison with DFT. On average HSE06's were 17 and 31% too shallow, DD-PBE0's 36 and 13% too deep, and HISS's within 15%. HSE06's gap of amorphous InGaZnO₄ is 21% under measured ones, and DD-PBE0's and HISS's are 8 to 9% over.", "cell": {"atoms": "In60 Zn12 O102", "side_Å": 13.31, "film's_density_g/cm³": 6.63}, "site": "cell 2, site 81 (In4), an O that was chosen at random, apart from its cell's others, but its defect then led to a lower form of the cell, in which it needn't be a typical one", "that_O_in_the_perfect_film": {"its_metals_(and_how_many_O_each_has)": "In at 2.09 Å (5 O), In at 2.16 Å (6 O), In at 2.19 Å (5 O), In at 2.23 Å (6 O)", "Bader_charge_e": -1.29, "electron's_potential_energy_over_the_mean_at_O_eV": -0.38, "atoms_within_3.5_Å_xyz": "O 0.00 0.00 0.00; In -0.41 -0.94 1.82; In -0.56 1.52 -1.43; In 1.90 0.87 0.65; In 0.87 -1.62 -1.27; O 0.51 -0.06 -2.69; O 2.57 -0.96 -0.04; O -1.99 -1.90 0.70; O 1.11 0.37 2.59; O 1.64 2.28 -0.91; O -2.34 0.36 -2.11; O -2.05 2.44 -0.13; O -1.69 0.26 2.86; In -3.22 -1.17 -0.72"}, "cell's_gap_eV": {"r²SCAN": 0.91, "HSE06": 1.92, "DD-PBE0": 2.55, "HISS": 2.82, "HSE06, relaxed": 1.98}, "calculated_static_permittivity_in_the_correction": 15.4, "charges": [{"charge": "+2", "starting_structures": "27, of which 2 went to another place or bonding", "film's_change": {"furthest_move": "O by 1.74 Å", "move_over_0.5_Å": "8 O and 6 In", "bonds_broken": "8 In–O", "bonds_made": "5 In–O"}, "of_which_the_images'_correction_in_r²SCAN_eV": 0.26, "a_lower_form_one_hop_away": {"hop": "the vacancy moves", "barrier_in_r²SCAN_eV": 0.82}}, {"charge": "+1", "starting_structures": "3, of which 3 gave electrons to the conduction band", "no_form": "r²SCAN found none here, and the hybrids weren't tried."}, {"charge": "0", "starting_structures": "35, of which 9 gave electrons to the conduction band", "trapped_electrons": {"of_the_highest_filled_level": "In with 4 O has 14% (and gains 0.50 e), In with 5 O has 13% (and gains 0.41 e)", "closest_of_those_metals": "In–In at 2.98 Å, against 3.29 in the perfect film"}, "film's_change": {"furthest_move": "O by 1.05 Å", "move_over_0.5_Å": "3 O and 2 In", "bonds_broken": "3 In–O", "bonds_made": "2 In–O"}, "trapped_electrons'_Kohn–Sham_level_eV": {"r²SCAN": -0.01, "HSE06": -0.36, "DD-PBE0": -0.94, "HISS": -0.68, "HSE06, relaxed": -0.65}}], "stable_charge_at_the_conduction_edge,_before_any_hop": {"r²SCAN": "+2", "HSE06": "+2", "DD-PBE0": "+2", "HISS": "+2", "HSE06, relaxed": "+2"}, "those_methods_agree_on_it": true, "notes": ["Adding this defect and undoing it lowered the cell by 0.30 eV in r²SCAN, so the search began again from the lower cell, in which the chosen O may have moved, and all values are counted from that.", "At charge +2, the film doesn't go back once the defect is undone, but in r²SCAN stays 0.19 eV over where it began.", "At charge 0, in r²SCAN, the highest filled level lies over the conduction edge or within 0.3 eV of it, so in a larger cell the band may take its electrons.", "At charge 0, r²SCAN's search found a way under 0.2 eV high on which it gives electrons to the conduction band."], "note_on_the_runs": "A run of rough relaxations has up to four, with the time of all and the steps of the longest.", "run_times": ["rough r²SCAN relaxations of a search, in our DFT code, 25 runs (173 to 174 atoms): 39 to 680 s each on 8 vCPUs (AMD EPYC, Intel Xeon).", "relaxations with a learned potential, and not DFT, 8 runs (173 atoms): 5 to 10 s each on one shared H100.", "rough r²SCAN relaxations of a search, in our DFT code, 98 runs (173 to 174 atoms): 58 to 2,484 s each on 4 vCPUs (AMD EPYC, Intel Xeon).", "r²SCAN relaxation and single point, in our DFT code, 7 runs (173 to 174 atoms): 175 to 667 s each on 8 vCPUs (AMD EPYC, Intel Xeon).", "single points in HSE06, DD-PBE0, HISS, with the search for lower states, in our DFT code, 3 runs (173 to 174 atoms): 39 to 44 s each on one H100.", "HSE06 relaxation and single point, in our DFT code, 3 runs (173 to 174 atoms): 25 to 28 s each on one H100.", "the molecule O₂ in each method, in our DFT code (2 atoms): 76 s on one H200.", "r²SCAN force constants by finite differences, in our DFT code (174 atoms): 813 s on 8 vCPUs (Intel Xeon).", "single points in r²SCAN, HSE06, DD-PBE0, HISS, with the search for lower states, in our DFT code (174 atoms): 171 s on one H100.", "single points in HSE06, with the search for lower states, in our DFT code (174 atoms): 42 s on one H100."]}